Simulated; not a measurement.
{"material": "amorphous SiO₂/largely crystalline HfO₂ with an oxide layer of 50% Ca and 50% Nb, at 3.6×10¹⁴ cations/cm²", "family": "thinner and thicker dipole layers between amorphous silica and largely crystalline hafnia", "design": {"dopant": "Ca", "codopant": "Nb", "share": 50, "cations": 4}, "added_cations_1e14_per_cm2": {"Ca": 1.81, "Nb": 1.81}, "method": "Learned potentials made this structure. NEP89 quenched the two films, and PET-MAD relaxed them, and then, with every mass set to 25 u, melted the middle of the stack at 5000 K, held it at 3200 K for 4.5 ps, cooled it to 1400 K in 9 ps and then to 100 K, and relaxed it. r²SCAN at 500 eV (PAW, Γ point, dipole correction) then relaxed it for up to 12 steps, towards 0.12 eV/Å. Atoms tagged 0 stayed where the potentials put them, and those tagged 2 moved as one body. The undoped stacks' and crystalline oxides' values were calculated beforehand in the DFT code, with the same PAW files. A threshold shift is the vacuum step of a blank, which is the same stack with a layer of HfO₂, less this stack's. The blank's layer has as many cations as this one. What HSE06 adds to the blank is taken from a blank with eight. No cell was tested for whether bonds still join the silica to the hafnia.", "check_against_measurements": "At this dose the method failed its check. With La, Al and Y, mean shifts from the blank were 0.165 V off, where predicting no shift gives 0.166, though the three came out in the measured order. From the stack with no layer, which wasn't the check's zero, they were 0.05 V off. The measured values were interpolated or scaled from other doses, and the other elements and quantities are unchecked at this one. No measured shift was compared for Ca. No measured shift was compared for Nb.", "limits": "There is no silicon channel, gate metal or fixed charge, and the layer was put at the interface by hand. The potentials have no explicit long-range electrostatics. PET-MAD's energies favour large dipoles more than r²SCAN's do, so it probably exaggerates differences between layers. The slab's free faces can set its gap. The melt's height is fixed by an assumed volume for each oxide, which the added thickness mostly repeats.", "note": "This is one small glass. Its step scatters from glass to glass by 0.6 to 1.2 V, depending on the layer, so only the mean of many is a prediction. A state's shares are as the DFT code divides it among the atoms, and another division would give other shares.", "zero_of_the_shifts": "The blank only adds HfO₂ to HfO₂, which should shift nothing, yet its vacuum step lies 0.21 ± 0.05 V from that of the stack with no layer, for an unknown cause. So the zero of these shifts is unsure by about that much, and those from the blank were mostly more negative than the measured ones.", "threshold_shift_of_all_cells_V": {"mean": -0.224, "standard_error": 0.067, "cells": 128, "mean_from_the_stack_with_no_layer": -0.011}, "r2SCAN": {"vacuum_step_hafnia_less_silica_eV": -2.049, "slab_gap_eV": 3.131, "highest_filled_state_shares": {"Si": 0.04, "O": 0.94, "Hf": 0.0, "Nb": 0.0, "Ca": 0.01}, "lowest_empty_state_shares": {"Si": 0.03, "O": 0.34, "Hf": 0.01, "Nb": 0.62, "Ca": 0.01}, "threshold_shift_V": -0.167, "largest_force_left_eV_per_angstrom": 0.037, "dopants": {"Ca": {"effective_coordination_number": 4.5, "oxygen_bond_angstrom": 2.322, "share_of_its_oxygens_on_Si": 0.88, "share_of_its_oxygens_on_Hf": 0.25}, "Nb": {"effective_coordination_number": 4.47, "oxygen_bond_angstrom": 1.908, "share_of_its_oxygens_on_Si": 0.89, "share_of_its_oxygens_on_Hf": 0.11}}, "Si_O_Si_bridges": 39, "oxygens_on_one_Si": 18, "O_O_bonds": 0}, "structure_from_the_learned_potentials": {"cell_angstrom": [10.5, 10.5, 28.0], "elements": "Si O Si Si Si O O Si O O Si O O O O O Si O Si O O O O Si O Si Si O O O O Si O O O Si Si Si O O O Si Si Si Si O Si O O O O O O Si O O Si O O O O O O O O O Si O O Si O O Hf Hf O O O O Hf O Hf O O O O O O O Hf O O O O Hf Hf O O O Hf Hf O O Hf Hf O O O Hf O O O O O O O Hf Hf O Hf O O O O O O O O Hf O Hf O Hf Hf O O Hf O Hf O Hf O Hf Hf O Nb O Nb O O Ca O O Ca O O", "tags": "00010100000110000111010101100011010000111011011010101100001101001110101121222121112211121121222212212221221122112221221111221112121121122122111111111111111", "positions_angstrom": [[4.517, 4.554, 6.233], [3.075, 4.313, 6.927], [4.161, 9.939, 6.25], [6.654, 7.839, 12.159], [8.043, 7.101, 6.316], [4.064, 0.553, 10.332], [4.951, 3.144, 5.577], [3.866, 0.668, 8.731], [1.1, 3.578, 8.593], [8.564, 9.489, 8.682], [5.426, 1.963, 6.594], [9.208, 10.453, 11.181], [6.974, 4.428, 15.125], [9.339, 2.092, 8.321], [1.422, 2.11, 6.486], [8.844, 5.83, 5.719], [1.598, 0.598, 7.067], [3.874, 9.967, 12.783], [3.735, 2.948, 14.172], [7.783, 8.187, 10.977], [9.036, 8.365, 6.378], [3.98, 5.589, 11.87], [6.899, 2.22, 7.159], [1.323, 4.75, 14.112], [2.257, 0.732, 8.545], [4.658, 6.508, 10.641], [8.903, 9.08, 10.244], [7.51, 6.721, 7.814], [4.508, 1.939, 7.948], [8.569, 0.456, 6.425], [10.422, 2.35, 12.271], [1.06, 8.271, 11.327], [5.689, 4.797, 7.34], [6.691, 6.215, 12.676], [2.621, 10.382, 6.031], [6.006, 6.187, 8.112], [9.541, 4.578, 6.435], [8.461, 1.982, 6.94], [5.232, 7.857, 11.285], [5.817, 5.93, 9.684], [10.332, 8.306, 10.265], [9.264, 9.726, 7.214], [3.275, 6.708, 15.273], [2.497, 5.654, 11.091], [1.624, 3.633, 7.04], [3.76, 1.425, 14.596], [8.991, 0.993, 15.53], [5.227, 0.574, 5.779], [6.732, 8.864, 13.342], [0.638, 4.596, 6.176], [1.431, 6.738, 11.626], [5.017, 7.252, 7.392], [1.756, 4.225, 11.067], [3.119, 10.293, 11.444], [9.304, 4.631, 8.068], [4.519, 5.859, 5.242], [5.155, 7.275, 5.765], [0.322, 10.137, 7.259], [0.618, 4.449, 15.494], [1.788, 0.722, 11.947], [6.736, 7.377, 5.381], [3.232, 6.356, 9.789], [4.384, 8.617, 5.344], [4.37, 9.854, 7.89], [0.141, 4.815, 12.98], [9.743, 3.85, 10.48], [0.296, 3.832, 11.713], [8.979, 3.137, 5.918], [2.361, 9.034, 10.725], [10.008, 3.449, 8.954], [5.011, 3.371, 13.176], [2.146, 6.156, 14.227], [3.749, 2.898, 21.238], [2.118, 6.525, 18.625], [8.992, 1.487, 20.752], [3.751, 1.525, 22.712], [2.001, 4.016, 20.935], [5.511, 10.308, 16.955], [0.25, 2.901, 21.233], [8.926, 4.901, 17.166], [5.465, 1.21, 18.564], [2.032, 2.889, 17.246], [5.497, 1.487, 20.752], [3.746, 6.785, 22.683], [1.858, 8.056, 17.366], [0.151, 7.847, 19.142], [3.702, 0.11, 18.73], [2.004, 9.272, 20.924], [5.492, 6.487, 18.666], [7.417, 2.648, 18.929], [7.249, 4.346, 22.756], [0.458, 5.376, 18.514], [3.746, 4.343, 22.758], [0.252, 8.155, 21.204], [5.497, 5.494, 22.321], [8.998, 4.012, 20.941], [8.983, 7.88, 17.169], [3.755, 9.581, 22.742], [9.002, 0.231, 22.329], [0.214, 9.129, 17.561], [5.497, 4.013, 20.946], [0.251, 4.346, 22.75], [7.252, 8.152, 21.208], [3.859, 3.94, 17.376], [0.248, 6.785, 22.676], [5.495, 6.74, 20.73], [3.781, 2.572, 19.076], [9.019, 6.419, 18.599], [5.506, 9.27, 20.927], [2.001, 6.745, 20.725], [1.86, 10.47, 16.906], [5.516, 5.16, 17.168], [7.246, 1.527, 22.713], [0.253, 9.583, 22.742], [0.251, 1.526, 22.703], [8.986, 1.273, 18.657], [3.753, 8.153, 21.205], [7.246, 6.786, 22.684], [7.106, 4.013, 17.25], [3.796, 7.901, 19.043], [9.013, 10.325, 16.753], [7.296, 0.078, 18.774], [8.993, 6.742, 20.726], [7.256, 9.582, 22.747], [10.231, 0.627, 14.458], [5.505, 2.621, 17.178], [0.191, 0.1, 18.89], [2.001, 5.494, 22.314], [2.966, 5.932, 16.706], [7.246, 2.899, 21.239], [0.119, 2.617, 19.032], [7.19, 9.066, 17.433], [8.999, 5.493, 22.316], [3.348, 8.348, 15.397], [7.25, 7.899, 19.082], [5.504, 0.231, 22.331], [2.005, 1.489, 20.75], [0.148, 3.813, 17.24], [9.001, 9.27, 20.924], [2.005, 0.231, 22.328], [7.242, 5.382, 18.878], [2.017, 1.306, 18.551], [3.776, 9.091, 17.33], [3.726, 5.292, 18.982], [10.467, 0.494, 12.484], [7.603, 1.117, 14.844], [5.772, 5.016, 13.899], [9.294, 2.231, 16.675], [4.755, 6.379, 14.664], [2.355, 10.234, 14.469], [0.594, 9.091, 12.684], [4.085, 3.99, 15.352], [5.731, 0.224, 13.951], [5.549, 7.865, 17.164], [2.275, 3.495, 13.637]]}, "structure_after_r2SCAN": {"cell_angstrom": [10.5, 10.5, 28.0], "elements": "Si O Si Si Si O O Si O O Si O O O O O Si O Si O O O O Si O Si Si O O O O Si O O O Si Si Si O O O Si Si Si Si O Si O O O O O O Si O O Si O O O O O O O O O Si O O Si O O Hf Hf O O O O Hf O Hf O O O O O O O Hf O O O O Hf Hf O O O Hf Hf O O Hf Hf O O O Hf O O O O O O O Hf Hf O Hf O O O O O O O O Hf O Hf O Hf Hf O O Hf O Hf O Hf O Hf Hf O Nb O Nb O O Ca O O Ca O O", "tags": "00010100000110000111010101100011010000111011011010101100001101001110101121222121112211121121222212212221221122112221221111221112121121122122111111111111111", "positions_angstrom": [[4.517, 4.554, 6.233], [3.075, 4.313, 6.927], [4.161, 9.939, 6.25], [6.795, 7.845, 12.147], [8.043, 7.101, 6.316], [4.12, 0.575, 10.322], [4.951, 3.144, 5.577], [3.866, 0.668, 8.731], [1.1, 3.578, 8.593], [8.564, 9.489, 8.682], [5.426, 1.963, 6.594], [9.32, 10.475, 11.143], [7.183, 4.461, 15.083], [9.339, 2.092, 8.321], [1.422, 2.11, 6.486], [8.844, 5.83, 5.719], [1.598, 0.598, 7.067], [4.043, 9.971, 12.773], [3.944, 3.012, 14.09], [7.926, 8.181, 10.976], [9.036, 8.365, 6.378], [4.042, 5.629, 11.856], [6.899, 2.22, 7.159], [1.509, 4.799, 14.059], [2.257, 0.732, 8.545], [4.745, 6.541, 10.646], [9.002, 9.103, 10.219], [7.51, 6.721, 7.814], [4.508, 1.939, 7.948], [8.569, 0.456, 6.425], [10.574, 2.352, 12.225], [1.144, 8.283, 11.264], [5.689, 4.797, 7.34], [6.852, 6.228, 12.649], [2.621, 10.382, 6.031], [6.006, 6.187, 8.112], [9.541, 4.578, 6.435], [8.461, 1.982, 6.94], [5.364, 7.875, 11.285], [5.878, 5.921, 9.688], [10.45, 8.356, 10.167], [9.264, 9.726, 7.214], [3.466, 6.769, 15.205], [2.581, 5.686, 11.038], [1.624, 3.633, 7.04], [3.96, 1.497, 14.535], [9.188, 1.028, 15.494], [5.227, 0.574, 5.779], [6.891, 8.873, 13.33], [0.638, 4.596, 6.176], [1.479, 6.743, 11.564], [5.017, 7.252, 7.392], [1.853, 4.247, 11.005], [3.243, 10.286, 11.459], [9.304, 4.631, 8.068], [4.519, 5.859, 5.242], [5.155, 7.275, 5.765], [0.322, 10.137, 7.259], [0.839, 4.49, 15.456], [1.929, 0.701, 12.012], [6.736, 7.377, 5.381], [3.33, 6.423, 9.768], [4.384, 8.617, 5.344], [4.37, 9.854, 7.89], [0.292, 4.818, 12.961], [9.799, 3.875, 10.488], [0.407, 3.847, 11.674], [8.979, 3.137, 5.918], [2.485, 9.031, 10.739], [10.008, 3.449, 8.954], [5.212, 3.429, 13.092], [2.31, 6.219, 14.185], [3.97, 2.9, 21.178], [2.337, 6.551, 18.568], [9.213, 1.489, 20.693], [3.972, 1.527, 22.652], [2.223, 4.018, 20.876], [5.732, 10.352, 16.892], [0.471, 2.903, 21.173], [9.147, 4.937, 17.114], [5.686, 1.237, 18.5], [2.252, 2.93, 17.193], [5.718, 1.489, 20.692], [3.968, 6.787, 22.623], [2.085, 8.116, 17.353], [0.354, 7.869, 19.08], [3.915, 0.132, 18.66], [2.225, 9.274, 20.864], [5.708, 6.51, 18.605], [7.63, 2.66, 18.876], [7.47, 4.348, 22.696], [0.682, 5.407, 18.451], [3.967, 4.345, 22.698], [0.474, 8.157, 21.144], [5.718, 5.496, 22.262], [9.219, 4.014, 20.881], [9.197, 7.915, 17.108], [3.976, 9.583, 22.682], [9.223, 0.233, 22.27], [0.429, 9.162, 17.506], [5.718, 4.015, 20.886], [0.472, 4.348, 22.691], [7.473, 8.154, 21.148], [4.079, 3.971, 17.308], [0.47, 6.787, 22.616], [5.716, 6.742, 20.67], [4.002, 2.589, 19.011], [9.237, 6.449, 18.533], [5.728, 9.272, 20.867], [2.223, 6.747, 20.666], [2.05, 10.534, 16.846], [5.731, 5.193, 17.114], [7.468, 1.529, 22.654], [0.475, 9.585, 22.682], [0.472, 1.528, 22.643], [9.196, 1.293, 18.606], [3.974, 8.155, 21.146], [7.468, 6.788, 22.625], [7.325, 4.053, 17.19], [4.025, 7.919, 18.991], [9.21, 10.371, 16.717], [7.512, 0.087, 18.728], [9.214, 6.744, 20.667], [7.477, 9.584, 22.687], [10.43, 0.646, 14.446], [5.725, 2.659, 17.123], [0.401, 0.115, 18.841], [2.222, 5.496, 22.255], [3.193, 5.997, 16.65], [7.468, 2.901, 21.179], [0.339, 2.635, 18.972], [7.409, 9.09, 17.374], [9.22, 5.495, 22.257], [3.514, 8.408, 15.351], [7.467, 7.913, 19.018], [5.725, 0.233, 22.271], [2.226, 1.491, 20.691], [0.361, 3.843, 17.19], [9.223, 9.272, 20.865], [2.226, 0.233, 22.268], [7.46, 5.405, 18.819], [2.23, 1.335, 18.484], [4.004, 9.112, 17.276], [3.937, 5.307, 18.918], [10.582, 0.495, 12.465], [7.812, 1.135, 14.779], [5.953, 5.046, 13.883], [9.492, 2.271, 16.619], [4.944, 6.449, 14.606], [2.522, 10.329, 14.441], [0.643, 9.089, 12.612], [4.324, 4.049, 15.272], [5.91, 0.236, 13.934], [5.764, 7.901, 17.108], [2.482, 3.566, 13.581]]}, "run_times": ["melt and quench of 2 cells with the learned potential PET-MAD, 64 runs (155 atoms): 2,238 to 5,243 s each on 4 vCPUs (AMD EPYC, Intel Xeon).", "r²SCAN relaxation, 128 runs (155 atoms): 98 to 640 s each on 16 vCPUs (AMD EPYC, Intel Xeon).", "HSE06 single point, 4 runs (155 atoms): 400 to 647 s each on 16 vCPUs (AMD EPYC)."]}